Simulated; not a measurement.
{"formula": "Ti2Ta2Pt", "space_group": "I4/mmm", "property": "electric field gradients and quadrupole couplings", "method": {"name": "r²SCAN", "program": "dft", "known_error": "These runs use's own PAW data, which differ from the ground state's."}, "notes": ["The gradients are for atoms at rest. Vzz is the tensor's principal value of largest size. A coupling is the size of eQVzz/h, for the isotope's tabulated quadrupole moment Q (Stone, IAEA, INDC(NDS)-0833, 2021).", "Spin–orbit coupling is left out, which can move the gradients at and beside Ta and Pt. In our tests it moved some heavy elements' by next to nothing, and Bi's in Bi₂Se₃ by over half.", "We haven't compared a gradient at Pt with measurement, so the known error doesn't cover it."], "caution": "Some of these results are doubtful; see the notes after them.", "structure": {"cell": {"a": 3.228, "c": 16.019}, "sites": [["Ti", "4e", 0, 0, 0.4034], ["Ta", "4e", 0, 0, 0.1993], ["Pt", "2a", 0, 0, 0]], "relaxed_in": "r²SCAN", "starting_structure": "a calculated one from the Alexandria database"}, "values": {"sites": {"Ti": {"Vzz_1e21_V_per_m2": 0.63, "asymmetry": 0.0, "isotope": "49Ti", "quadrupole_coupling_size_MHz": 3.77, "highest_NQR_line_MHz": 0.807}, "Ta": {"Vzz_1e21_V_per_m2": 14.5, "asymmetry": 0.0, "isotope": "181Ta", "quadrupole_coupling_size_MHz": 1111, "highest_NQR_line_MHz": 238}, "Pt": {"Vzz_1e21_V_per_m2": -31.0, "asymmetry": 0.0, "Vzz_axis": "along c"}}}, "ground_state": {"method": "r²SCAN", "program": "dft", "energy_above_hull_meV_per_atom": 65, "magnetic_order": "none"}, "notes_on_the_results": {"notes": ["By Löwdin's projections in the DFT code, Pt's d orbitals hold 8.95 electrons, and dxy + dx²−y² − (dxz + dyz)/2 − dz² is +0.06, with z along the axis of Vzz. These counts move charge from anions to cations, so they compare only between sites with like neighbours, and to about 0.03 electron. A positive imbalance makes Vzz more positive, but uneven p orbitals, which aren't counted, often outweigh it.", "The gradient at Pt is what is left of large parts that cancel.", "At Ti and Ta, a coarser mesh of k-points may change the gradient by up to a quarter, or by 0.04 × 10²¹ V/m² where it is small."]}, "run_times": {"this_property": ["r²SCAN single point with electric field gradients (5 atoms, 5,400 k-points): 52 s on 4 vCPUs (Intel Xeon).", "r²SCAN single point with electric field gradients on a coarser k-mesh as a check (5 atoms, 2,304 k-points): 56 s on 4 vCPUs (Intel Xeon).", "r²SCAN single point (5 atoms, 1,125 k-points): 10 s on 4 vCPUs (AMD EPYC).", "Together these used 7.9 vCPU-minutes."]}}